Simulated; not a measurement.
{"formula": "MnRuZn2", "space_group": "I4/mmm", "property": "relaxed structure and formation energy", "method": {"name": "r²SCAN", "program": "dft", "known_error": "On magnetic metals in our tests, it missed measured formation enthalpies by 0.08 eV per atom and volumes by 2% on average. Its competing phases and elements may have used any of our builds. Put on one zero, their energies agreed within 0.13 meV per atom in nine of ten, but about one magnetic run in fifty ended in another state."}, "notes": ["A learned potential took the relaxation's first steps, and DFT finished it. No distortion of lower symmetry was looked for, except any that an order of spins or orbitals brings, so the crystal may be unstable against one.", "The hull is built from a list of measured and predicted phases of these elements, in the same method. Most of those were relaxed by a learned potential and then loosely by DFT, which in a few left the potential's cell as it was.", "In our tests the cohesive energies of 22 transition metals missed by 0.4 eV per atom on average, and a compound carries its elements' errors in proportion.", "The states at the Fermi level are averaged over about 0.1 eV.", "Our list of phases has no other structure of this formula, so none was compared.", "The calculation leaves out spin–orbit coupling, which is strong on Ru, and can change or remove the moments, and with them the order and any gap.", "r²SCAN can give a metal moments that are too large, or that the real one lacks, and can choose the wrong order."], "values": {"formation_energy_eV_per_atom": -0.178, "energy_above_hull_meV_per_atom": 0, "cohesive_energy_eV_per_atom": 3.3, "band_gap_eV": 0.0, "states_at_fermi_level_per_eV_per_atom": 0.33, "unenhanced_sommerfeld_coefficient_mJ_per_K2_per_mol_of_atoms": 0.79, "density_g_per_cm3": 8.71, "volume_Å3_per_atom": 13.66, "magnetic_order": "ferromagnetic", "kind_of_order_is_decided_in_this_method": true, "net_moment_μB_per_formula_unit": 4.54, "dimensions_of_bonding": 3, "is_polar": false, "nearest_neighbours_Å": {"Mn–Ru": 2.68, "Zn–Zn": 2.68}, "neighbours": {"Mn": "4 Ru at 2.68 Å and 8 Zn at 2.69 Å [cuboctahedron]", "Ru": "4 Mn at 2.68 Å and 8 Zn at 2.69 Å [cuboctahedron]", "Zn": "4 Zn at 2.68 Å, 4 Mn at 2.69 Å and 4 Ru at 2.69 Å [cuboctahedron]"}, "shortest_distances_of_other_pairs_Å": {"Mn–Mn": 3.79, "Ru–Ru": 3.79}, "lowest_mixture_of_other_formulas": [{"formula": "RuZn3", "space_group": "I4/mmm", "share_of_atoms": 0.667, "formation_energy_eV_per_atom": -0.175, "structure_is_from": "the Materials Project"}, {"formula": "Mn3Ru", "space_group": "P4/mmm", "share_of_atoms": 0.333, "formation_energy_eV_per_atom": -0.151, "structure_is_from": "our own calculations"}], "energy_above_that_mixture_meV_per_atom": -11}, "structure": {"cell": {"a": 3.787, "c": 7.623}, "sites": [["Mn", "2a", 0, 0, 0], ["Ru", "2b", 0, 0, 0.5], ["Zn", "4d", 0, 0.5, 0.25]], "relaxed_in": "r²SCAN", "before_relaxation": {"source": "a calculated one from the Alexandria database", "space_group": "I4/mmm", "cell": {"a": 3.823, "c": 7.602}, "sites": [["Mn", "2a", 0, 0, 0], ["Ru", "2b", 0, 0, 0.5], ["Zn", "4d", 0, 0.5, 0.25]]}}, "notes_on_the_results": {"notes": ["The formation energy is relative to antiferromagnetic δ-Mn (lower in r²SCAN than its usual form), hcp Ru and hcp Zn."]}, "run_times": {"relaxation_and_ground_state": ["The learned potential PET-OMat, first guess at the structure, which DFT may not use (4 atoms): 6 s on 4 vCPUs (Intel Xeon).", "r²SCAN single point, 7 runs (spin-polarised): from 7 s (4 atoms, 144 k-points) to 15 s (8 atoms, 810 k-points) on 4 vCPUs (AMD EPYC), summing to 68 s.", "r²SCAN single point, 4 runs (spin-polarised): from 8 s (8 atoms, 512 k-points, light settings) to 10 s (8 atoms, 896 k-points) on 16 vCPUs (AMD EPYC), summing to 36 s.", "r²SCAN relaxation (4 atoms, 800 k-points, spin-polarised, 5 steps): 17 s on 4 vCPUs (AMD EPYC).", "r²SCAN relaxation, 3 runs (spin-polarised): from 11 s (8 atoms, 810 k-points, 5 steps) to 15 s (8 atoms, 384 k-points, 6 steps) on 16 vCPUs (AMD EPYC), summing to 39 s.", "r²SCAN single point with band energies (4 atoms, 3,888 k-points, bands at 301 k-points, spin-polarised): 12 s on 16 vCPUs (AMD EPYC).", "Together these used 29 vCPU-minutes."]}}